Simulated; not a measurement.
{"formula": "C12H13CuN3O6", "space_group": "P-1", "property": "effective masses", "method": {"name": "r²SCAN+rVV10 without spin–orbit coupling or phonons, as the bare bands' conductivity masses, averaged over each edge's carriers at 300 K", "program": "The DFT code and BoltzTraP2 26.3.1"}, "notes": ["A carrier's mass is the harmonic mean over directions.", "The distance to the next band is the least at one k-point, among the states within 0.1 eV of the edge.", "The moments are held in their order, which a real crystal may have lost at 300 K. Another order, even of nearly the same energy, can halve or double a heavy mass.", "Values are capped at 50 mₑ. A heavier mass is only rough, and the interpolation's noise can make it far too light.", "Coordinates of k are in the reciprocal axes of the conventional cell.", "The remaining notes are on the crystal's structure and ground state.", "Without a U, the gap in r²SCAN+rVV10 of a compound with moments on an open d shell can be several times too narrow.", "r²SCAN+rVV10 can choose the wrong magnetic order, or give one to a crystal that really has none."], "caution": "Some of these results are doubtful; see the notes after them.", "values": {"electron_mass_mₑ": "over 50", "electron_masses_by_direction_mₑ": {"at 17° from [011]": "over 50", "at 7° from [11−1]": "over 50", "at 20° from the normal to the bc plane": "over 50"}, "electron_density_of_states_mass_mₑ": 21, "effective_density_of_conduction_states_at_300_K_per_cm3": 2.5e+21, "conduction_bottom_at": "zone-boundary point k = (0.5, 0, 0)", "distance_to_the_next_conduction_band_of_its_spin_eV": 0.11, "hole_mass_mₑ": 12, "hole_masses_by_direction_mₑ": {"at 4° from a": 5.3, "at 12° from the normal to the ac plane": 28, "at 17° from c": "over 50"}, "hole_density_of_states_mass_mₑ": 7.1, "effective_density_of_valence_states_at_300_K_per_cm3": 4.8e+20, "valence_top_at": "zone-boundary point k = (0.5, 0, −0.5)", "distance_to_the_next_valence_band_of_its_spin_eV": 0.06}, "structure": {"cell": {"a": 7.542, "b": 8.667, "c": 10.983, "alpha": 101.85, "beta": 103.92, "gamma": 102.77}, "sites": [["N", "2i", 0.0714, 0.1172, 0.2917], ["N", "2i", 0.2712, 0.5541, 0.037], ["N", "2i", 0.3017, 0.7496, 0.2559], ["H", "2i", 0.0752, 0.4063, 0.3157], ["H", "2i", 0.1137, 0.6139, 0.5238], ["H", "2i", 0.1166, 0.9105, 0.9513], ["H", "2i", 0.1608, 0.9946, 0.1007], ["H", "2i", 0.1382, 0.3489, 0.0895], ["H", "2i", 0.1428, 0.2339, 0.8817], ["H", "2i", 0.1761, 0.1553, 0.6592], ["H", "2i", 0.2644, 0.9086, 0.5498], ["H", "2i", 0.3379, 0.3657, 0.5711], ["H", "2i", 0.3197, 0.9754, 0.7867], ["H", "2i", 0.3844, 0.9869, 0.3705], ["H", "2i", 0.4704, 0.9046, 0.8617], ["H", "2i", 0.4715, 0.6581, 0.7019], ["Cu", "2i", 0.3801, 0.7898, 0.102], ["C", "2i", 0.1461, 0.5353, 0.3333], ["C", "2i", 0.1659, 0.6508, 0.4476], ["C", "2i", 0.2021, 0.4811, 0.1139], ["C", "2i", 0.2151, 0.5884, 0.2379], ["C", "2i", 0.2144, 0.3253, 0.8419], ["C", "2i", 0.2347, 0.2816, 0.7187], ["C", "2i", 0.2521, 0.8155, 0.4636], ["C", "2i", 0.2842, 0.4907, 0.9146], ["C", "2i", 0.3185, 0.8601, 0.3647], ["C", "2i", 0.3248, 0.4025, 0.6684], ["C", "2i", 0.3804, 0.6138, 0.8659], ["C", "2i", 0.3976, 0.5659, 0.7399], ["O", "2i", 0.083, 0.1244, 0.4066], ["O", "2i", 0.092, 0.9233, 0.7931], ["O", "2i", 0.1357, 0.8892, 0.0372], ["O", "2i", 0.2162, 0.1498, 0.2541], ["O", "2i", 0.4566, 0.9848, 0.8084], ["O", "2i", 0.4526, 0.7666, 0.9402]], "relaxed_in": "r²SCAN+rVV10", "starting_structure": "a measured one from the Crystallography Open Database"}, "ground_state": {"method": "r²SCAN+rVV10", "program": "dft", "energy_above_hull_meV_per_atom": 322, "magnetic_order": "antiferromagnetic"}, "notes_on_the_results": {"notes": ["The conduction band comes within 0.02 eV of its bottom at the zone-boundary point k = (0.5, 0, −0.5) too.", "Electrons, whose edge lies at the zone-boundary point k = (0.5, 0, 0): 380 mₑ at 17° from [011], 700 at 7° from [11−1] and 2300 at 20° from the normal to the bc plane, with a harmonic mean of 670. Their band comes within 0.02 eV of that edge at the zone-boundary point k = (0.5, 0, −0.5), where the gap counts as direct. Their density-of-states mass, with all bands and valleys, is 21.4 mₑ. At the edge's own wavevector, the next band of its spin lies 0.18 eV higher. Among the states within 0.1 eV of the edge, that vertical distance falls to about 0.11 eV.", "Holes, whose edge lies at the zone-boundary point k = (0.5, 0, −0.5): 5.30 mₑ at 4° from a, 27.8 at 12° from the normal to the ac plane and 57 at 17° from c, with a harmonic mean of 12.4. Their density-of-states mass, with all bands and valleys, is 7.13 mₑ. At the edge's own wavevector, the next band of its spin lies 0.20 eV lower. Among the states within 0.1 eV of the edge, that vertical distance falls to about 0.06 eV.", "HSE06 puts the conduction bottom at zone-boundary point k = (0, 0, 0.5), so the electrons' masses may differ from these.", "The remaining notes are on the crystal's structure and ground state.", "The crystal's relaxation moved far from the starting structure.", "Its volume ends 7% smaller than in the measured structure from which it began. The calculation leaves out thermal and zero-point expansion."], "on_the_method": {"known_error": "We have no test on magnets or on crystals of molecules or on bands as narrow as its electrons' and holes', whose masses depend strongly on the functional, and whose real carriers often hop as small polarons."}}, "run_times": {"this_property": ["r²SCAN+rVV10 single point with band energies, 5 runs (70 atoms, 60 k-points, spin-polarised): from 2.1 min (bands at 1 k-point) to 9.1 min (bands at 320 k-points) on 16 vCPUs (Intel Xeon), summing to 31 min.", "BoltzTraP2, band interpolation and Boltzmann transport (70 atoms, 12 bands, 174 irreducible k-points): 9 s on 4 vCPUs (AMD EPYC).", "Together these used 8.3 vCPU-hours."]}}